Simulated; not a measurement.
{"subject": "Diffusion of one Pt adatom on Pt(111)", "series": ["Adatoms on Pt(111), in which the adatom changes", "Pt adatoms on metals' close-packed faces, in which the substrate's metal changes", "Metals' own adatoms on metals' close-packed faces, in which the metal changes"], "substrate": "The cell has Pt₆₄ and one adatom, in 11.10 × 11.10 Å at 60°, and is 22.3 Å high. It was cut from the fcc crystal (a = 3.926 Å in r²SCAN+rVV10), with close-packed rows along x, and its lowest 32 atoms are held. The clean slab was relaxed in each semilocal method, also from one random shake, which found nothing lower by over 0.02 eV. No other reconstruction was tried, whatever the real face does.", "method": {"r²SCAN+rVV10": "Plane-wave PAW in the DFT code, with a cutoff of 570 eV (the middle of a smooth one), 3 × 3 k-points centred on Γ, Gaussian smearing of 0.15 eV extrapolated to zero, and a dipole correction. Spin is collinear, with a free moment. Each site and saddle is converged to 0.03 eV/Å on DFT's own forces, and each saddle's DFT curvature along its path is negative or nearly zero, unless a doubt says otherwise. Forces had an SCF tolerance of 1e-6 eV an atom, which is looser than the default. Each energy had the default, and the program's search for lower electronic states.", "PBEsol": "Converged in the same way at its own lattice constant (-0.2%), with a cutoff of 420 eV. Its points began at r²SCAN+rVV10's, and it had no search of its own for other sites or paths.", "RPBE": "Converged in the same way at its own lattice constant (+1.7%), with a cutoff of 420 eV. Its points began at r²SCAN+rVV10's, and it had no search of its own for other sites or paths.", "search": "The learned potential PET-MAD-S v1.6.0 and then PET-OMAD-S v1.0.0, corrected to this case's 12 r²SCAN+rVV10 points, proposed the structures. From 6 unlike places it found 2 sites and traced 2 paths between sites, and 4 exchanges with one surface atom, of which DFT followed the lowest if it came within about 0.6 eV of the hops. Every energy here is DFT's, but which sites a saddle joins, and the stability of each point in other directions, rest on that corrected potential.", "left_out": "The energies have no zero-point or thermal part, and no spin–orbit coupling. The cell is neutral, and the surface has no defects but those named."}, "known_errors": ["Against 87 measured barriers on flat faces, mostly of metals, r²SCAN+rVV10's median error is 26% (0.08 eV), more often too high than too low, which misses our mark of 20%. Between cases that share an adatom or a substrate and differ by over 0.1 eV, it has the right order in 169 of 186 pairs, with a mean error of 47% of the mean difference. The measurements have errors too, and those of different laboratories sometimes differ severalfold. On the 67 that all three have, the median errors are 25% in r²SCAN+rVV10, 26% in PBEsol and 19% in RPBE.", "Against 26 measured adsorption energies of metal atoms, nearly all on metals, r²SCAN+rVV10's median error is 26% (0.53 eV; always guessing the measured median gives 15%), and it binds too strongly in 21. That misses our mark of 10%.", "A harder search from other starts, begun on another potential, was made for 24 random cases of this sort. It changed none of 31 barriers by over 0.03 eV, and 2 more had a value in only one of the searches. Rearranged structures are only met by chance, and it met one over 0.1 eV below the usual search's lowest in 1 of those cases. In one its lowest site was 1.6 eV (20%) higher.", "In 15 random cases on flat metals, two more layers with a finer k-mesh and more vacuum changed barriers by a mean of 0.01 eV (2% of their mean size) and at most 0.03 eV, and adsorption energies by a mean of 0.04 eV (1% or less of their mean size) and at most 0.14 eV. In 1 case the larger cell gave no barrier. In one more the two cells' lowest sites were unlike structures, 2.8 eV apart.", "In 11 random cases on flat metals, a wider cell changed barriers by a mean of 0.01 eV (3% of their mean size) and at most 0.07 eV, and adsorption energies by a mean of 0.04 eV (1% of their mean size) and at most 0.11 eV. In one more the two cells' lowest sites were unlike structures, 1.1 eV apart."], "meanings": "An adsorption energy is from the clean slab and the free atom, and is negative where the atom binds. A barrier for hopping is the highest saddle on the lowest route that was found from the adatom's lowest site to a copy of it, less that site's energy. A structure counts as rearranged, and not as a site, if an atom of the slab has left its place, or if the adatom lies over 2 Å below where it would touch the slab from above (by covalent radii).", "doubts": ["Some of these results are doubtful; see the notes after them."], "energies_eV": {"barrier for hopping, in the easiest direction": {"r²SCAN+rVV10": 0.375, "PBEsol": 0.335, "RPBE": 0.316}, "adsorption energy": {"r²SCAN+rVV10": -4.844, "PBEsol": -4.994, "RPBE": -3.876}}, "agreement_between_methods": ["The barrier for hopping spans 0.059 eV among these 3 methods, or 17% of their mean size.", "The adsorption energy spans 1.118 eV among these 3 methods, or 24% of their mean size.", "They agree on the sign of each energy that more than one of them gives."], "rates_per_second": {"about": "At 25, 100, 250 and 400 °C, for crossing one copy of that saddle from the site that its barrier counts from, by transition-state theory with no tunnelling or recrossing. Every method takes r²SCAN+rVV10's prefactors, which treat the adatom alone, on a held slab, as a quantum harmonic oscillator. The prefactors haven't been checked against measurements, and an error of 0.1 eV in a barrier changes a rate 49-fold at 25 °C and 5.6-fold at 400 °C.", "hopping, in the easiest direction": {"prefactor": "2.2e12, 2.2e12, 2.2e12, 2.2e12 (from vibrations of 2.6, 2.6 and 4.4 THz at the site, and 3.1 and 4.3 THz across the saddle)", "r²SCAN+rVV10": "1.0e6, 1.9e7, 5.4e8, 3.5e9", "PBEsol": "4.8e6, 6.6e7, 1.3e9, 6.9e9", "RPBE": "1.0e7, 1.2e8, 2.0e9, 9.5e9", "fastest_over_slowest": "9.9, 6.3, 3.7, 2.8"}}, "routes_in_r²SCAN+rVV10": {"barrier for hopping, in the easiest direction": "Routes of this height span the whole plane. On the corrected potential one of them has 2 moves, of 1.6 and 1.6 Å, and advances by (-1.4, -2.4) Å."}, "sites_and_saddles_in_r²SCAN+rVV10": {"lowest site": {"place": "an fcc hollow (above no atom of the second layer)", "nearest_neighbours_A": "3 Pt at 2.54", "height_over_the_clean_slab's_outermost_atom_A": 1.86, "most_displaced_atom_of_the_slab": "Pt, by 0.14 Å", "adatom's_Bader_charge_e": -0.03, "adatom's_Hirshfeld_moment_muB": 0.0, "change_in_the_work_function_eV": -0.43, "atoms_around_the_adatom_A": "Pt 0.00 0.00 0.00; Pt -1.51 -0.87 -1.85; Pt 1.51 -0.87 -1.85; Pt 0.00 1.74 -1.85; Pt 0.00 -3.21 -1.87; Pt -2.78 1.61 -1.87; Pt 2.78 1.61 -1.87"}, "saddle of the hop": {"energy_over_the_lowest_site_eV": 0.375, "place": "a bridge", "nearest_neighbours_A": "2 Pt at 2.49, 1 Pt at 2.83", "height_over_the_clean_slab's_outermost_atom_A": 1.88, "most_displaced_atom_of_the_slab": "Pt, by 0.19 Å", "adatom's_Bader_charge_e": -0.03, "adatom's_Hirshfeld_moment_muB": 0.0, "change_in_the_work_function_eV": -0.4, "adatom's_rough_share_of_the_motion_along_the_path": 0.91, "atoms_around_the_adatom_A": "Pt 0.00 0.00 0.00; Pt 0.90 1.29 -1.93; Pt -0.67 -1.42 -1.93; Pt -1.91 1.10 -1.77; Pt 2.17 -1.25 -1.81; Pt -0.58 3.58 -1.88; Pt -3.39 -1.29 -1.88; Pt -0.56 0.32 -4.13"}, "other site 1": {"energy_over_the_lowest_site_eV": 0.283, "place": "an hcp hollow (above an atom of the second layer)", "nearest_neighbours_A": "3 Pt at 2.56", "height_over_the_clean_slab's_outermost_atom_A": 1.93, "most_displaced_atom_of_the_slab": "Pt, by 0.08 Å", "adatom's_Bader_charge_e": -0.01, "adatom's_Hirshfeld_moment_muB": 0.18, "cell's_moment_muB": 1.92, "change_in_the_work_function_eV": -0.45, "atoms_around_the_adatom_A": "Pt 0.00 0.00 0.00; Pt 1.45 0.84 -1.93; Pt 0.00 -1.68 -1.93; Pt -1.46 0.84 -1.93; Pt 2.79 -1.61 -1.94; Pt 0.00 3.22 -1.94; Pt -2.79 -1.61 -1.94; Pt 0.00 0.00 -4.20"}}, "clean_surface": {"work_function_eV": {"r²SCAN+rVV10": 5.83, "PBEsol": 5.81, "RPBE": 5.55}, "top_layer's_d_band_centre_from_the_Fermi_level_eV": {"r²SCAN+rVV10": {"Pt": -2.36}}}, "free_atom": {"moment_muB": {"r²SCAN+rVV10": 2.0, "PBEsol": 2.0, "RPBE": 2.0}, "has_fractional_occupations_in": ["PBEsol"]}, "notes_on_the_results": {"doubts": ["For the clean slab, the program warned in r²SCAN+rVV10 that it couldn't rule out a lower magnetic state.", "For the lowest site, saddle of the hop and other site 1, the program warned in r²SCAN+rVV10 that it couldn't confirm the electronic state as the lowest."]}, "run_times": ["r²SCAN+rVV10 relaxation of a bulk metal in the DFT code (1 atoms): 10 s on 8 vCPUs (AMD EPYC).", "r²SCAN+rVV10 relaxation of a clean slab (64 atoms): 1,161 s on 16 vCPUs (AMD EPYC).", "search for sites and paths on the learned potential PET-MAD-S v1.6.0 (65 atoms): 145 s on 8 vCPUs (AMD EPYC).", "r²SCAN+rVV10 single points that steer the search in the DFT code, 3 runs (65 atoms): 208 to 330 s each on 16 vCPUs (AMD EPYC).", "search for sites and paths on the learned potential PET-OMAD-S v1.0.0, corrected to the DFT points so far, 5 runs (65 atoms): 43 to 131 s each on 8 vCPUs (AMD EPYC).", "r²SCAN+rVV10 points that settle a minimum, and its search for lower states, in the DFT code, 2 runs (65 atoms): 1,244 to 1,254 s each on 16 vCPUs (AMD EPYC).", "r²SCAN+rVV10 points that settle a saddle, and its search for lower states, in the DFT code (65 atoms): 1,582 s on 16 vCPUs (AMD EPYC).", "r²SCAN+rVV10 single point of a clean slab, with the search for lower states, in the DFT code (64 atoms): 1,027 s on 16 vCPUs (AMD EPYC).", "r²SCAN+rVV10 states of a free atom in the DFT code (1 atoms): 323 s on 8 vCPUs (AMD EPYC).", "r²SCAN+rVV10 single points for the adatom's vibrations in the DFT code, 2 runs (65 atoms): 267 to 276 s each on 16 vCPUs (AMD EPYC).", "PBEsol relaxation of a bulk metal in the DFT code (1 atoms): 7 s on 8 vCPUs (AMD EPYC).", "PBEsol relaxation of a clean slab, 2 runs (64 atoms): 21 to 217 s each on 16 vCPUs (AMD EPYC).", "PBEsol single point of a clean slab, with the search for lower states, in the DFT code (64 atoms): 193 s on 16 vCPUs (AMD EPYC).", "PBEsol states of a free atom in the DFT code (1 atoms): 16 s on 8 vCPUs (AMD EPYC).", "PBEsol points that settle a minimum, and its search for lower states, in the DFT code, 2 runs (65 atoms): 256 to 280 s each on 16 vCPUs (AMD EPYC).", "PBEsol points that settle a saddle, and its search for lower states, in the DFT code (65 atoms): 303 s on 16 vCPUs (AMD EPYC).", "RPBE relaxation of a bulk metal in the DFT code (1 atoms): 8 s on 8 vCPUs (AMD EPYC).", "RPBE relaxation of a clean slab, 2 runs (64 atoms): 15 to 217 s each on 16 vCPUs (AMD EPYC).", "RPBE single point of a clean slab, with the search for lower states, in the DFT code (64 atoms): 237 s on 16 vCPUs (AMD EPYC).", "RPBE states of a free atom in the DFT code (1 atoms): 24 s on 8 vCPUs (AMD EPYC).", "RPBE points that settle a minimum, and its search for lower states, in the DFT code, 2 runs (65 atoms): 261 to 288 s each on 16 vCPUs (AMD EPYC).", "RPBE points that settle a saddle, and its search for lower states, in the DFT code (65 atoms): 409 s on 16 vCPUs (AMD EPYC)."]}